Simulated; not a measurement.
{"formula": "Hf4MoC3N2", "space_group": "R-3m", "property": "optical response and colour of a metal", "method": {"name": "r²SCAN", "program": "dft", "known_error": "In our tests on 21 metals, its reflectance near 633 nm missed the measured one by 4 percentage points in the median, but by 19 to 28 in copper, TiN and AuAl₂, and in an earlier test by 38 in VN."}, "notes": ["The spectrum is that of independent particles, without local fields or spin–orbit coupling. The free electrons' damping isn't calculated, but taken as 0.1 eV. The transitions between bands are smeared by 0.1 eV, and their lifetimes, which would smooth peaks and dips, are left out.", "A reflectance is a flat surface's at normal incidence, and the colour is that of its mirror reflection in daylight. They and ε are means over polarisations. The film is free-standing and has that mean ε, and the sunlight is AM1.5G. The sphere is far smaller than the wavelength, and a value for a range is a mean over photon energy.", "The lowest plasmon is taken as the first energy at which ε₁ rises through zero with an ε₂ under 2, or under 5 if that zero is sharp. The strongest peak of energy loss can lie far higher. Over 8 eV ε₁ often grazes zero, so the plasmon can be many eV wide, and another zero could have counted. Its energy hasn't been tested against measurement."], "structure": {"cell": {"a": 3.219, "c": 39.104}, "sites": [["Hf", "6c", 0, 0, 0.1997], ["Hf", "6c", 0, 0, 0.3966], ["Mo", "3a", 0, 0, 0], ["C", "3b", 0, 0, 0.5], ["C", "6c", 0, 0, 0.3016], ["N", "6c", 0, 0, 0.0982]], "relaxed_in": "r²SCAN", "starting_structure": "a calculated one, made by putting other elements into a structure from the Materials Project or the Crystallography Open Database and relaxing it with the learned potential PET-OMat"}, "values": {"unscreened_plasma_energy_of_free_electrons_eV": 3.92, "least_unscreened_plasma_energy_over_polarisations_eV": 1.9, "polarisation_of_plasmon_and_onset": "across c", "lowest_plasmon_eV": 22.87, "interband_onset_eV": null, "reflectance_percent": {"450 nm": 33, "550 nm": 37, "633 nm": 59, "650 nm": 61}, "permittivity_at_633_nm": {"ε1": -6.8, "ε2": 10}, "interband_ε2": {"0.5 eV": 65, "0.75 eV": 37, "1 eV": 30, "1.25 eV": 32, "1.5 eV": 27, "2 eV": 8.8, "3 eV": 8.1, "5 eV": 11}, "plasmonic_quality_−ε1/ε2_at_633_nm": 0.68, "colour_CIELAB": {"L*": 70, "a*": 15, "b*": 11, "C*": 18}, "sunlight_absorbed_by_an_opaque_piece_percent": 43, "daylight_through_a_10_nm_film_percent": 49, "width_of_hyperbolic_range_eV": 0.0, "absorption_of_a_small_sphere_in_water_um2_per_um3": {"400 to 700 nm": 23, "700 to 1350 nm": 5.1}, "mean_interband_ε2_from_800_to_2500_nm": 36}, "ground_state": {"method": "r²SCAN", "program": "dft", "energy_above_hull_meV_per_atom": 51, "magnetic_order": "none"}, "notes_on_the_results": {"notes": ["The free electrons' plasma energy is 3.92 eV (4.6 across c and 1.9 along c). The plasmon is given for light polarised across c, where the crystal conducts best. That polarisation's ε₁ first rises through zero at 2.21 eV, but with an ε₂ of 6.0 that is too damped to count as a plasmon. The lowest zero that is sharp, or has little loss, is the plasmon at 22.87 eV.", "Up to 8 eV, the mean ε₂ of the transitions between bands has local peaks of 65 at 0.5 eV, 8.2 at 2.9 eV and 11 at 5.0 eV. For light polarised across c, the ε₂ of the transitions between bands is already over 1 at 0.3 eV, the lowest energy that is looked at, so no onset is given. A clear window, in which it stays under 1 just above the plasmon, is looked for only where the plasmon lies under 5 eV.", "At 633 nm, by axis, ε is −4.7 + 6.9i across c and −11 + 16i along c. Depending on the polarisation, it reflects 55% across c and 66% along c, a contrast of 11 points.", "Between 0.5 and 5 eV, a small sphere of it in water absorbs with its most prominent peak at 2.10 eV, where its cross-section for each volume is 30 μm² per μm³ and ε is −1.8 + 5.9i for the polarisation that absorbs most. The sphere's plasmon needs ε₁ near −3.5 and a small ε₂.", "From 0.3 eV, the lowest energy that is looked at, to 1.48 eV, ε₁ is negative for one polarisation and positive for another, and that is the widest of several such stretches. But to count as hyperbolic it has to be larger in size than ε₂ in both, and no such range is 0.05 eV wide. Within that stretch it comes nearest at 0.76 eV, where ε is −44 + 48i across c and 35 + 22i along c."]}, "run_times": {"this_property": ["r²SCAN single point with independent-particle optics (10 atoms, 675 k-points, 135 bands, k·p interpolation between the k-points): 1.7 min on 4 vCPUs (AMD EPYC)."]}}